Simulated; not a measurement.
{"formula": "Hg3Te2Br2", "space_group": "I2_13", "property": "lattice thermal conductivity", "of": {"temperature_K": 300}, "method": {"name": "the phonons' Boltzmann equation with three-phonon, four-phonon and isotope scattering, and wave-like tunnelling between branches, on forces from r²SCAN+rVV10", "program": "The DFT code, phono3py 4.13 and FourPhonon 1.3, with our own scripts for the force constants", "known_error": "In our tests near 300 K, some in PBEsol, crystals that were too anharmonic for this method or had imaginary modes came out at 0.3 to 4 times the measured value."}, "notes": ["Wavevectors q are in the reciprocal axes of the conventional cell.", "The values leave out spin–orbit coupling.", "The remaining notes are on the crystal's structure and ground state.", "The gap in r²SCAN+rVV10 is typically 20 to 30% too narrow, by our tests."], "caution": "Some of these results are doubtful; see the notes after them.", "structure": {"cell": {"a": 9.574}, "sites": [["Hg", "12b", 0.3084, 0, 0.25], ["Te", "8a", 0.2794, 0.2794, 0.2794], ["Br", "8a", 0.0199, 0.0199, 0.0199]], "relaxed_in": "r²SCAN+rVV10", "starting_structure": "a measured one from the Crystallography Open Database"}, "values": {"conductivity_W_per_m_K": null}, "ground_state": {"method": "r²SCAN+rVV10", "program": "dft", "energy_above_hull_meV_per_atom": 0, "magnetic_order": "none"}, "notes_on_the_results": {"notes": ["The conductivity isn't settled, since at 300 K the calculated widths of its phonons are on average 14.9% of their frequencies, and we trust this perturbation theory only up to 8%. Without four-phonon scattering, whose calculated rates are unsure once they are so high, the mean width would be 8.2%. The fitted force constants give no imaginary phonon.", "The solution itself came to 0.22 W/(m K), as a mean over directions. That and the figures below may be far off, and count as no values. In our tests, crystals that were too anharmonic mostly came out at 0.4 to 0.9 times their measured conductivities, but CuI at 4 times. The force constants were fitted to the forces in 86 randomly displaced supercells, with Born charges found by perturbation theory with r²SCAN.", "The heat capacity is 1.30 MJ/(m³ K). In displacements as large as classical thermal motion's, the cubic forces are 22% of the harmonic ones. The strongest bonds set that figure, which says little of a loosely held atom. Over all the modes, most of which carry little heat, the phonons' widths are on average 14.9% of their frequencies, and would be 8.2% without four-phonon scattering. Four-phonon collisions make 40% of the scattering of those that carry the heat.", "Half of the heat is carried by phonons below 11 cm⁻¹, and nine tenths below 47, in a spectrum that reaches 183 and whose widest gap runs from 135 to 171. Half is carried by free paths of over 11 nm, in modes that hold 0.32% of the heat capacity. Half is carried by phonons that are faster than 0.88 km/s, and half by those that live longer than 7.8 ps. These medians follow whichever modes still carry the heat, so more scattering can raise them.", "By frequency, in steps of 10 cm⁻¹ from zero, the shares of the heat are 47, 27, 11, 4, 2, 2, 1 and 2%, with 4% above 80. By branch, counted from the lowest at each wavevector, the first 6 carry 24, 38, 9, 3, 3 and 6%, and the other 36 together 17%.", "These are the 8 modes with the largest shares of the heat on this mesh of 729 wavevectors, each with its number of equivalent wavevectors, its frequency, speed and lifetime, and their joint share: branch 2 at q = (1/9, 1/9, 0), ×12, 6 cm⁻¹, 1.1 km/s, 76 ps, 25.3%; branch 3 at q = (1/9, 1/9, 0), ×12, 11 cm⁻¹, 1.9 km/s, 7.6 ps, 7.2%; branch 1 at q = (2/9, 1/9, 1/9), ×24, 8 cm⁻¹, 0.85 km/s, 19 ps, 5.7%; branch 1 at q = (1/9, 1/9, 0), ×12, 4 cm⁻¹, 0.69 km/s, 42 ps, 5.6%; branch 2 at q = (2/9, 1/9, 1/9), ×24, 9 cm⁻¹, 0.89 km/s, 12 ps, 4.0%; branch 2 at q = (2/9, 0, 0), ×6, 8 cm⁻¹, 1.0 km/s, 27 ps, 3.4%; branch 1 at q = (2/9, 0, 0), ×6, 8 cm⁻¹, 0.95 km/s, 18 ps, 2.0%; branch 1 at q = (1/3, 2/9, 1/9), ×24, 11 cm⁻¹, 0.79 km/s, 8.3 ps, 1.9%. The modes nearest Γ also stand for the longer waves that the mesh misses, so their shares, and those of the lowest frequencies, depend on the mesh. The four-phonon rates are sampled at random, so the lifetime and share of a mode that is scattered mostly that way can be far off.", "It would be 40% higher without four-phonon scattering, the same with one isotope of each element, and the same by relaxation times, which treat every collision as resisting the flow. Tunnelling between modes gives 54% of it, or 0.12 W/(m K), which is left out of the shares of the heat above. Our own correction for the longest sound waves, which phono3py's mesh samples poorly, gives 9% of the conductivity. In grains of 100 nm, whose walls scatter every phonon, it is 0.20 W/(m K), or 91% as much. That includes 0.12 W/(m K) of tunnelling, which was calculated again with the walls' scattering added to the modes' widths. Of the heat in those grains, tunnelling aside, half is carried below 11 cm⁻¹ and nine tenths below 56, and the lowest three branches carry 64%. Tunnelling isn't calculated again for the mean values without four-phonon scattering and with one isotope of each element, but is held at 0.12 W/(m K).", "By the fitted force constants, the lowest optical mode at Γ is 15 cm⁻¹, with 95% of its kinetic energy on Hg; and the lowest mode of the waves that double the cell, at N, is 13 cm⁻¹, moving the atoms mostly across the wavevector, with 74% of its kinetic energy on Hg, 16% on Te and 10% on Br. Under 40 cm⁻¹ the fit can be off by tens of cm⁻¹, and can hide a weak instability. A mode can be low because its atoms are heavy, so these shares needn't show which atom is held most loosely.", "At 300 K its phonons are strongly damped. Heat then also shifts their frequencies, which is left out, and can change the value by a third or more.", "A separate calculation of its harmonic spectrum, by frozen waves, found no imaginary mode at its own wavevectors."]}, "run_times": {"this_property": ["Drawing of randomly displaced supercells: 1 s on 4 vCPUs (AMD EPYC).", "r²SCAN+rVV10 single point, 90 runs: from 8 s (42 atoms, 4 k-points) to 57 s (70 atoms, 12 k-points) on 16 vCPUs (AMD EPYC), summing to 27 min.", "r²SCAN DFPT permittivity and Born charges with their ground state (14 atoms, 32 k-points, further k-points of its own for the field's response): 1.9 min on 4 vCPUs (Intel Xeon Platinum 8488C).", "phono3py and FourPhonon, phonon Boltzmann transport with three-phonon scattering and randomly sampled four-phonon processes, after a fit of force constants to given forces (14 atoms, 729 three-phonon q-points): 3.7 min on 16 vCPUs (AMD EPYC).", "Together these used 8.3 vCPU-hours."]}}